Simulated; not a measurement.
{"formula": "Na4MoO2N2", "space_group": "P-1", "property": "electronic permittivity and Born charges", "method": {"name": "HSE06 perturbation theory, with the ions held, on the structure from r²SCAN", "program": "dft", "known_error": "In our tests of HSE06 on 19 crystals without moments, the electronic permittivity was typically 2% from the measured one, and at worst 35% too low."}, "notes": ["The indices and the reflectance, at normal incidence, hold well below the gap and above the vibrations, and the polarisability is by Clausius and Mossotti's relation. A single permittivity is a mean over directions, and the single index and the reflectance follow from the mean electronic permittivity. The principal indices are listed lowest first, and the birefringence is their spread.", "Tensors have x along a and y in the plane of a and b, and a Born tensor is that of the atom at its site's listed position, with a row for each direction of the field. An element's sites are numbered in the structure's order.", "The structure's stability wasn't tested in HSE06.", "The remaining notes are on the crystal's structure and ground state.", "The gap in r²SCAN is typically 20 to 30% too narrow, by our tests."], "structure": {"cell": {"a": 5.844, "b": 5.868, "c": 8.808, "alpha": 82.9, "beta": 71.77, "gamma": 68.94}, "sites": [["Na", "2i", 0.0205, 0.2612, 0.4422], ["Na", "2i", 0.1102, 0.7226, 0.1832], ["Na", "2i", 0.2591, 0.2384, 0.0165], ["Na", "2i", 0.445, 0.2418, 0.5988], ["Mo", "2i", 0.3413, 0.7199, 0.7626], ["O", "2i", 0.1407, 0.5162, 0.8141], ["O", "2i", 0.3477, 0.8434, 0.9468], ["N", "2i", 0.2054, 0.9622, 0.6376], ["N", "2i", 0.3446, 0.4559, 0.3535]], "relaxed_in": "r²SCAN", "starting_structure": "a calculated one from the Materials Project"}, "values": {"electronic_permittivity": 3.05, "refractive_index": 1.75, "principal_refractive_indices": [1.67, 1.744, 1.82], "birefringence": 0.15, "reflectance_below_the_gap": 0.074, "electronic_polarisability_Å3_per_formula_unit": 13.0, "electronic_permittivity_tensor": [[2.98, -0.24, -0.05], [-0.24, 3.14, -0.04], [-0.05, -0.04, 3.03]], "born_charges_e": [{"site": "Na1", "mean": 1.13, "tensor": [[1.36, -0.1, 0.07], [-0.26, 0.97, 0.01], [0.05, -0.03, 1.05]]}, {"site": "Na2", "mean": 1.11, "tensor": [[1.11, -0.13, 0.01], [-0.13, 1.2, 0.02], [-0.14, -0.07, 1.03]]}, {"site": "Na3", "mean": 1.11, "tensor": [[1.15, 0.06, -0.08], [0.05, 1.05, -0.08], [0.09, 0.07, 1.14]]}, {"site": "Na4", "mean": 0.94, "tensor": [[0.68, 0.18, 0], [0.32, 1.08, 0.09], [-0.04, 0.03, 1.04]]}, {"site": "Mo", "mean": 2.91, "tensor": [[2.72, -0.31, -0.04], [-0.26, 3.06, -0.01], [0.03, 0.02, 2.96]]}, {"site": "O1", "mean": -1.71, "tensor": [[-2.18, -1.01, 0.47], [-1.04, -1.63, 0.3], [0.72, 0.53, -1.31]]}, {"site": "O2", "mean": -1.73, "tensor": [[-1.21, -0.28, -0.55], [-0.29, -1.19, -0.49], [-0.86, -0.75, -2.78]]}, {"site": "N1", "mean": -1.88, "tensor": [[-1.47, 0.67, -0.63], [0.71, -2.58, 1.1], [-0.41, 0.74, -1.6]]}, {"site": "N2", "mean": -1.88, "tensor": [[-2.17, 0.93, 0.76], [0.89, -1.96, -0.94], [0.55, -0.55, -1.52]]}]}, "ground_state": {"method": "r²SCAN", "program": "dft", "energy_above_hull_meV_per_atom": 0, "magnetic_order": "none"}, "run_times": {"this_property": ["HSE06 single point (18 atoms, 18 k-points): 33 s on 16 vCPUs (Intel Xeon).", "HSE06 DFPT permittivity and Born charges with their ground state (18 atoms, 18 k-points, further k-points of its own for the field's response): 2.4 min on 16 vCPUs (Intel Xeon).", "Together these used 46 vCPU-minutes."]}}